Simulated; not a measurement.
{"formula": "EuTiO3", "space_group": "Pm-3m", "property": "the elastic constants, and the bulk, shear and Young's moduli", "method": {"name": "small strains, starting from the crystal as relaxed in PBE+D3", "program": "our DFT code", "run_in": "PBE+D3", "as_run": ["Our DFT code strained the relaxed crystal, in PBE+D3."], "in_general": "The cell is strained slightly along each independent direction, its atoms are relaxed, and the elastic constants are read from the stresses, in the ground state's own method and magnetic order. The moduli are Hill's means for a dense polycrystal at 0 K. They say how a perfect crystal gives at first, and nothing of when it yields or breaks. Our DFT code, VASP or ABINIT gives the forces and stresses, and our own scripts fit the constants to them. Outside our DFT code they also relax the atoms, and they correct VASP's stress for its cutoff.", "caveats": ["The ground state's runs didn't search the filling of the open d or f shell, so a state of lower energy, perhaps with a gap, may have been missed."]}, "notes": ["Our DFT code strained the relaxed crystal, in PBE+D3."], "structure": {"cell": {"a": 3.899}, "sites": [["Eu", "1a", 0, 0, 0], ["Ti", "1b", 0.5, 0.5, 0.5], ["O", "3c", 0, 0.5, 0.5]], "relaxed_in": "PBE+D3", "starting_structure": "a measured one from the Crystallography Open Database"}, "values": {"bulk_modulus_in_GPa": 185, "shear_modulus_in_GPa": 105, "Young's_modulus_in_GPa": 265}, "notes_on_the_results": {"notes": ["Elastic constants in GPa (atoms relaxed under strains of about 2%): C₁₁ = 349, C₁₂ = 103, C₄₄ = 94.9.", "A polycrystal, by Hill's mean: bulk modulus 185 GPa, shear modulus 105 GPa, Young's modulus 265 GPa, Poisson's ratio 0.26."]}, "run_times": {"this_calculation": ["Our DFT code, PBE+D3 relaxation in a fixed cell for the elastic constants, 3 runs (10 atoms, 12×12×12 k-mesh, spin-polarised, 1 step): 13 to 22 s each on 16 vCPUs, summing to 48 s."]}}